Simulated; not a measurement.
{"formula": "YO(NO3)", "space_group": "Pcca", "property": "band gap", "method": {"name": "HSE06, without phonons or spin–orbit coupling, but for the values that name the coupling", "program": "dft"}, "notes": ["The nitrate ion also absorbs light near 4.1 eV, by an excitation within the ion, which a band gap leaves out (in water at 303 nm: Holliman et al., 2017, Sci. Rep. 7, 11105).", "HSE06's band edges were sought on its k-mesh, at points where the ground state's bands lie at or near their edges, and where its own levels pointed to a narrower gap. So a place that symmetry doesn't fix is usually taken from those bands, and is only rough.", "Coordinates of k are in the reciprocal axes of the conventional cell."], "caution": "The crystal's structure or ground state is in some doubt; see the notes after the results.", "structure": {"cell": {"a": 5.449, "b": 9.186, "c": 5.45}, "sites": [["Y", "4c", 0, 0.1228, 0.25], ["N", "4c", 0, 0.6435, 0.25], ["O", "4c", 0, 0.5136, 0.25], ["O", "4d", 0.25, 0, 0.0105], ["O", "8f", 0.1404, 0.2823, 0.8926]], "relaxed_in": "r²SCAN+rVV10", "starting_structure": "a calculated one from the Alexandria database"}, "values": {"band_gap_eV": 4.53, "gap_type": "indirect", "valence_top_at": "zone-boundary point k = (0.5, 0, 0)", "conduction_bottom_at": "near k = (0.21, 0, 0)", "least_direct_gap_eV": 4.58, "least_direct_gap_at": "near k = (0.33, 0, 0)", "band_gap_with_spin_orbit_eV": 4.53}, "ground_state": {"method": "r²SCAN+rVV10", "program": "dft", "energy_above_hull_meV_per_atom": 0, "band_gap_eV": 3.3, "magnetic_order": "none"}, "notes_on_the_results": {"notes": ["Spin–orbit coupling doesn't change the gap in r²SCAN on this structure, and so is taken not to change HSE06's.", "The remaining notes are on the crystal's structure and ground state.", "The crystal's relaxation moved far from the starting structure.", "Only estimates put some other structures of this formula higher, so one may still be lower. They rest partly on a stored DFT result in the DFT code's r²SCAN, shifted by a fit to the scale of the DFT code's r²SCAN+rVV10, and partly on a structure that a learned potential relaxed, and DFT didn't."], "on_the_method": {"known_error": "In our tests on crystals other than halides to which it gave 4 to 6 eV, HSE06 missed 14 measured band gaps by 0.4 eV on average, nearly always too narrow, and 28 edges of absorption by as much, either way."}}, "run_times": {"this_property": ["HSE06 single point with band energies (24 atoms, 18 k-points, bands at 9 k-points): 30 s on 16 vCPUs (AMD EPYC).", "r²SCAN single point (24 atoms, 36 k-points): 8 s on 4 vCPUs (AMD EPYC).", "r²SCAN single point (24 atoms, 150 k-points): 8 s on 16 vCPUs (AMD EPYC).", "r²SCAN single point with band energies (24 atoms, 36 k-points, bands at 72 k-points): 9 s on 16 vCPUs (AMD EPYC).", "r²SCAN single point with band energies, 2 runs (24 atoms, 36 k-points): 12 s (bands at 14 k-points) and 16 s (bands at 27 k-points) on 4 vCPUs (AMD EPYC).", "r²SCAN+SOC single point with band energies (24 atoms, 36 k-points, with a search for the band edges over many further k-points): 16 s on 16 vCPUs (AMD EPYC).", "Together these used 19 vCPU-minutes.", "Of these, the runs added for a study of the band edges with spin–orbit coupling (methods run: r²SCAN, r²SCAN+SOC) used 11 vCPU-minutes.", "A calculation may also rest on runs that weren't added for it."]}}